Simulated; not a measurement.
{"formula": "Rb5Au2Te", "space_group": "I4/mcm", "property": "Mössbauer parameters", "of": {"nucleus": "197Au"}, "method": {"name": "r²SCAN", "program": "dft", "known_error": "Those of linear gold(I) were 11 to 38% too small, and those of square-planar gold(III) up to 1.9 mm/s off, most of all where the measured one is near zero."}, "notes": ["Spin–orbit coupling is left out, which can move the gradients at and beside Au and Te. In our tests it moved some heavy elements' by next to nothing, and Bi's in Bi₂Se₃ by over half.", "The line was fitted to shifts from −1.47 to +2.45 mm/s, so one outside that range may be further off."], "structure": {"cell": {"a": 9.063, "c": 16.615}, "sites": [["Rb", "4c", 0, 0, 0], ["Rb", "16l", 0.1793, 0.6793, 0.141], ["Au", "8h", 0.3895, 0.8895, 0], ["Te", "4a", 0, 0, 0.25]], "relaxed_in": "r²SCAN", "starting_structure": "a guess, made by putting other elements into another crystal's structure, and relaxing or resizing it with learned potentials"}, "values": {"sites": {"Au": {"isomer_shift_mm_per_s": null, "quadrupole_splitting_mm_per_s": -1.62, "Vzz_1e21_V_per_m2": -14.5, "asymmetry": 0.55, "Vzz_axis": "at right angles to c (towards a neighbouring Au)"}}}, "ground_state": {"method": "r²SCAN", "program": "dft", "energy_above_hull_meV_per_atom": 16, "magnetic_order": "none"}, "notes_on_the_results": {"notes": ["The parameters are for atoms at rest. Velocities are for the γ ray of 77.3 keV. The splitting has the sign of eQVzz, for the ground level's tabulated quadrupole moment Q of +547 mb (Stone, IAEA, INDC(NDS)-0833, 2021).", "At Au the isomer shift comes out as +7.13 mm/s.", "By Löwdin's projections in the DFT code, Au's d orbitals hold 9.93 electrons, and dxy + dx²−y² − (dxz + dyz)/2 − dz² is +0.02, with z along the axis of Vzz. These counts move charge from anions to cations, so they compare only between sites with like neighbours, and to about 0.03 electron. A positive imbalance makes Vzz more positive, but uneven p orbitals, which aren't counted, often outweigh it.", "The isomer shift is against a source in Pt, from the density at the nucleus by a straight line that is fitted to the measured shifts of 12 sites. It misses those by nearly a fifth of their range, so the shift isn't given as a value."]}, "run_times": {"this_property": ["r²SCAN single point with electric field gradients (16 atoms, 288 k-points): 48 s on 4 vCPUs (Intel Xeon).", "r²SCAN single point with electric field gradients on a coarser k-mesh as a check (16 atoms, 147 k-points): 33 s on 4 vCPUs (Intel Xeon).", "r²SCAN single point (16 atoms, 147 k-points): 13 s on 16 vCPUs (Intel Xeon).", "Together these used 8.9 vCPU-minutes."]}}